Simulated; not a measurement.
{"formula": "CsAgSnCl6", "space_group": "P312", "property": "relaxed structure and formation energy", "method": {"name": "r²SCAN+rVV10", "program": "dft"}, "notes": ["A learned potential took the relaxation's first steps, and DFT finished it. No distortion of lower symmetry was looked for, except any that an order of spins or orbitals brings, so the crystal may be unstable against one.", "The values with spin–orbit coupling rest on a further run, with no atom moved. All the others leave it out.", "The hull is built from a list of measured and predicted phases of these elements, in the same method. Most of those were relaxed by a learned potential and then loosely by DFT, which in a few left the potential's cell as it was.", "In our tests the cohesive energies of 22 transition metals missed by 0.4 eV per atom on average, and a compound carries its elements' errors in proportion.", "The formation energy is relative to bcc Cs, fcc Ag, grey Sn and Cl₂ molecules.", "Our list of phases has no other structure of this formula, so none was compared.", "r²SCAN+rVV10 puts Cu's and Ag's filled d levels too high, so such a compound's gap is typically 1 to 2 eV too narrow, and can close."], "values": {"formation_energy_eV_per_atom": -1.37, "energy_above_hull_meV_per_atom": 63, "cohesive_energy_eV_per_atom": 3.07, "band_gap_eV": 2.25, "gap_is_direct": true, "least_direct_gap_eV": 2.25, "density_g_per_cm3": 3.16, "volume_Å3_per_atom": 33.43, "magnetic_order": "none", "formation_energy_with_spin_orbit_eV_per_atom": -1.367, "band_gap_with_spin_orbit_eV": 2.21, "least_direct_gap_with_spin_orbit_eV": 2.21, "dimensions_of_bonding": 3, "is_polar": false, "nearest_neighbours_Å": {"Sn–Cl": 2.45, "Ag–Cl": 2.73, "Cs–Cl": 3.42}, "neighbours": {"Cs": "6 Cl at 3.42 Å [CsCl₆ octahedron, angles 77 to 107°]", "Ag": "6 Cl at 2.73 Å [AgCl₆ octahedron, angles 77 to 95°]", "Sn": "6 Cl at 2.45 Å [SnCl₆ octahedron]", "Cl": "1 Sn at 2.45 Å, 1 Ag at 2.73 Å (Sn–Cl–Ag 98°) and 1 Cs at 3.42 Å"}, "shortest_distances_of_other_pairs_Å": {"Ag–Sn": 3.91}, "lowest_mixture_of_other_formulas": [{"formula": "Ag2SnCl6", "space_group": "Pnnm", "share_of_atoms": 0.5, "formation_energy_eV_per_atom": -0.984, "structure_is_from": "OQMD"}, {"formula": "Cs2SnCl6", "space_group": "Fm-3m", "share_of_atoms": 0.5, "formation_energy_eV_per_atom": -1.883, "structure_is_from": "the Materials Project"}], "energy_above_that_mixture_meV_per_atom": 63}, "structure": {"cell": {"a": 6.766, "c": 7.59}, "sites": [["Cs", "1a", 0, 0, 0], ["Ag", "1d", "1/3", "2/3", 0.5], ["Sn", "1f", "2/3", "1/3", 0.5], ["Cl", "6l", 0.3798, 0.0313, 0.6882]], "relaxed_in": "r²SCAN+rVV10", "before_relaxation": {"source": "a calculated one from the Alexandria database", "space_group": "P312", "cell": {"a": 6.975, "c": 7.617}, "sites": [["Cs", "1a", 0, 0, 0], ["Ag", "1d", "1/3", "2/3", 0.5], ["Sn", "1f", "2/3", "1/3", 0.5], ["Cl", "6l", 0.388, 0.0334, 0.6892]]}}, "notes_on_the_results": {"notes": ["Through its 6 Cl, Ag shares edges with 3 Sn. Through its 6 Cl, Sn shares edges with 3 Ag. That count leaves out Cs.", "No moments survive from a start with parallel spins.", "The band gap is direct, at Γ. The valence bands are as high at a point near k = (0, 0, 0.18), to within 0.01 eV. Here k is in the reciprocal axes of the conventional cell."], "on_the_method": {"known_error": "On compounds with a large volume per atom in our tests, it missed measured formation enthalpies by 0.06 eV per atom and volumes by 1.7% on average. Its competing phases and elements may have used any of our builds. Put on one zero, their energies agreed within 0.13 meV per atom in nine of ten, but about one magnetic run in fifty ended in another state."}}, "run_times": {"relaxation_and_ground_state": ["The learned potential PET-MAD, first guess at the structure, which DFT may not use (9 atoms): 20 s on 4 vCPUs (Intel Xeon).", "r²SCAN+rVV10 single point, 3 runs (9 atoms): from 10 s (3×3×3 k-mesh) to 27 s (48 k-points, spin-polarised) on 4 vCPUs (Intel Xeon), summing to 50 s.", "r²SCAN+rVV10 relaxation (9 atoms, 48 k-points, 5 steps): 23 s on 4 vCPUs (Intel Xeon).", "r²SCAN+rVV10 single point with band energies, 2 runs (9 atoms, 48 k-points): 16 s (bands at 17 k-points) and 25 s (bands at 34 k-points) on 4 vCPUs (Intel Xeon).", "r²SCAN+rVV10+SOC single point with band energies (9 atoms, 3×3×3 k-mesh, bands at 10 k-points): 10 s on 16 vCPUs (Intel Xeon).", "Together these used 12 vCPU-minutes."]}}